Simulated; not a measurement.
{"formula": "C7H12INO", "space_group": "P-1", "property": "electric field gradients and quadrupole couplings", "method": {"name": "r²SCAN+rVV10", "program": "dft", "known_error": "In our tests on 74 crystals, 83 quadrupole couplings of various elements lay typically 10% from the measured ones, and within 25% four times in five, though small ones can be far off."}, "notes": ["The gradients are for atoms at rest. Vzz is the tensor's principal value of largest size. A coupling is the size of eQVzz/h, for the isotope's tabulated quadrupole moment Q (Stone, IAEA, INDC(NDS)-0833, 2021). A site's number counts its element's sites in the structure's order.", "Spin–orbit coupling is left out, which can move the gradients at and beside I. In our tests it moved some heavy elements' by next to nothing, and Bi's in Bi₂Se₃ by over half.", "Our tests had no ²H, and no ¹⁴N in a molecule. Where water or a CH₃, NH₃ or NH₄ group turns, a measured coupling is an average, and can be far smaller.", "The remaining notes are on the crystal's structure and ground state.", "In a crystal of molecules, the gap in r²SCAN+rVV10 was typically 35 to 45% narrower than by G₀W₀ in our tests."], "caution": "Some of these results are doubtful; see the notes after them.", "values": {"sites": {"C1": {"Vzz_1e21_V_per_m2": -0.86, "asymmetry": 0.53}, "C2": {"Vzz_1e21_V_per_m2": 3.06, "asymmetry": 0.27}, "C3": {"Vzz_1e21_V_per_m2": 1.03, "asymmetry": 0.92}, "C4": {"Vzz_1e21_V_per_m2": -0.61, "asymmetry": 0.96}, "C5": {"Vzz_1e21_V_per_m2": -1.31, "asymmetry": 0.86}, "C6": {"Vzz_1e21_V_per_m2": 3.71, "asymmetry": 0.44}, "C7": {"Vzz_1e21_V_per_m2": 4.34, "asymmetry": 0.06}, "H1": {"Vzz_1e21_V_per_m2": 2.78, "asymmetry": 0.03, "isotope": "2H", "quadrupole_coupling_size_MHz": 0.192, "highest_NQR_line_MHz": 0.145}, "H2": {"Vzz_1e21_V_per_m2": 2.73, "asymmetry": 0.08, "isotope": "2H", "quadrupole_coupling_size_MHz": 0.189, "highest_NQR_line_MHz": 0.145}, "H3": {"Vzz_1e21_V_per_m2": 2.69, "asymmetry": 0.03, "isotope": "2H", "quadrupole_coupling_size_MHz": 0.186, "highest_NQR_line_MHz": 0.14}, "H4": {"Vzz_1e21_V_per_m2": 2.7, "asymmetry": 0.03, "isotope": "2H", "quadrupole_coupling_size_MHz": 0.186, "highest_NQR_line_MHz": 0.141}, "H5": {"Vzz_1e21_V_per_m2": 2.72, "asymmetry": 0.04, "isotope": "2H", "quadrupole_coupling_size_MHz": 0.188, "highest_NQR_line_MHz": 0.143}, "H6": {"Vzz_1e21_V_per_m2": 2.77, "asymmetry": 0.04, "isotope": "2H", "quadrupole_coupling_size_MHz": 0.191, "highest_NQR_line_MHz": 0.145}, "H7": {"Vzz_1e21_V_per_m2": 2.72, "asymmetry": 0.07, "isotope": "2H", "quadrupole_coupling_size_MHz": 0.188, "highest_NQR_line_MHz": 0.144}, "H8": {"Vzz_1e21_V_per_m2": 2.74, "asymmetry": 0.04, "isotope": "2H", "quadrupole_coupling_size_MHz": 0.189, "highest_NQR_line_MHz": 0.144}, "H9": {"Vzz_1e21_V_per_m2": 2.59, "asymmetry": 0.04, "isotope": "2H", "quadrupole_coupling_size_MHz": 0.179, "highest_NQR_line_MHz": 0.136}, "H10": {"Vzz_1e21_V_per_m2": 2.71, "asymmetry": 0.03, "isotope": "2H", "quadrupole_coupling_size_MHz": 0.187, "highest_NQR_line_MHz": 0.142}, "H11": {"Vzz_1e21_V_per_m2": 2.7, "asymmetry": 0.22, "isotope": "2H", "quadrupole_coupling_size_MHz": 0.187, "highest_NQR_line_MHz": 0.15}, "H12": {"Vzz_1e21_V_per_m2": 2.75, "asymmetry": 0.01, "isotope": "2H", "quadrupole_coupling_size_MHz": 0.19, "highest_NQR_line_MHz": 0.143}, "O": {"Vzz_1e21_V_per_m2": -13.4, "asymmetry": 0.49, "isotope": "17O", "quadrupole_coupling_size_MHz": 8.27, "highest_NQR_line_MHz": 2.38}, "N": {"Vzz_1e21_V_per_m2": -6.81, "asymmetry": 0.42, "isotope": "14N", "quadrupole_coupling_size_MHz": 3.36, "highest_NQR_line_MHz": 2.88}, "I": {"Vzz_1e21_V_per_m2": 97.4, "asymmetry": 0.03, "Vzz_axis": "towards a neighbouring C", "isotope": "127I", "quadrupole_coupling_size_MHz": 1620, "highest_NQR_line_MHz": 486}}}, "structure": {"cell": {"a": 4.686, "b": 7.587, "c": 11.885, "alpha": 76.89, "beta": 84.83, "gamma": 80.14}, "sites": [["C", "2i", 0.0109, 0.1804, 0.0982], ["C", "2i", 0.0525, 0.4736, 0.2165], ["C", "2i", 0.103, 0.1491, 0.3552], ["C", "2i", 0.1469, 0.35, 0.3311], ["C", "2i", 0.1526, 0.0019, 0.1763], ["C", "2i", 0.2242, 0.3114, 0.0556], ["C", "2i", 0.2938, 0.0355, 0.2782], ["H", "2i", 0.0662, 0.8525, 0.9773], ["H", "2i", 0.0614, 0.6148, 0.2204], ["H", "2i", -0.0166, 0.917, 0.2085], ["H", "2i", 0.0262, 0.4102, 0.4002], ["H", "2i", 0.1253, 0.8619, 0.6506], ["H", "2i", 0.1773, 0.7556, 0.8565], ["H", "2i", 0.1737, 0.5302, 0.7968], ["H", "2i", 0.1514, 0.0933, 0.4456], ["H", "2i", 0.3145, 0.9269, 0.1251], ["H", "2i", 0.3759, 0.3553, 0.3401], ["H", "2i", 0.3803, 0.5295, 0.0837], ["H", "2i", 0.4945, 0.091, 0.2499], ["O", "2i", 0.3897, 0.2961, 0.9693], ["N", "2i", 0.2365, 0.4393, 0.1158], ["I", "2i", 0.4691, 0.764, 0.3825]], "relaxed_in": "r²SCAN+rVV10", "starting_structure": "a measured one from the Crystallography Open Database"}, "ground_state": {"method": "r²SCAN+rVV10", "program": "dft", "energy_above_hull_meV_per_atom": 152, "magnetic_order": "none"}, "notes_on_the_results": {"notes": ["By Löwdin's projections, I's p orbital along the axis of Vzz holds 1.19 electrons, and the two across it 1.96 each on average. These counts move charge from anions to cations, so they compare only between sites with like neighbours, and to about 0.03 electron. In our tests such counts followed large changes of a gradient, but not always those of about 10%.", "Where the asymmetry is near 1, Vzz's sign and axis say little.", "The remaining notes are on the crystal's structure and ground state.", "Its volume ends 8% smaller than in the measured structure from which it began. The calculation leaves out thermal and zero-point expansion."]}, "run_times": {"this_property": ["r²SCAN+rVV10 single point with electric field gradients (44 atoms, 120 k-points): 10 s on 16 vCPUs (AMD EPYC).", "r²SCAN+rVV10 single point (44 atoms, 120 k-points): 18 s on 16 vCPUs (AMD EPYC).", "Together these used 7.5 vCPU-minutes."]}}